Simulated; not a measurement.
{"formula": "BaCu2Sb2", "space_group": "I4/mmm", "property": "surface energy and work function", "of": {"face": "(1 1 6)", "termination": "CuSb2, with Ba3Cu4Sb2 at 0.72 Å beneath it as cut"}, "method": {"name": "r²SCAN on a slab", "program": "dft", "known_error": "In our r²SCAN tests, work functions were 0.2 eV too low on average and up to 0.7 (37 faces of 16 crystals), and five elements' mean surface energies within 21% of measurement; compounds' are untested."}, "notes": ["The surface stress is rough: in our test on one face of a metal, it went from 0.8 to 1.9 N/m with the mesh and the thickness.", "The cut breaks 9.5 Ba–Cu (3.52 to 3.61 Å), 9.5 Ba–Sb (3.54 to 3.63 Å) and 9.5 Cu–Sb (2.66 to 2.72 Å) bonds per nm², besides 3.2 Cu–Cu (3.30 Å) contacts, for the two new faces together.", "The slab is bare and stoichiometric. A learned potential (PET-OMat) chose its cut and starting positions, from which r²SCAN relaxed it, with its middle held. A reconstruction may have been missed, and no other thickness was tried.", "The values leave out spin–orbit coupling."], "caution": "The crystal's structure or ground state is in some doubt; see the notes after the results.", "values": {"surface_energy_J_per_m2": 0.55, "work_function_eV": 3.75, "tensile_surface_stress_averaged_over_directions_N_per_m": 0.3, "outer_atoms_move_out_from_slab_middle_A": {"Cu": -0.49, "Sb": 0.07}}, "structure": {"cell": {"a": 4.67, "c": 32.666}, "sites": [["Ba", "2a", 0, 0, 0], ["Ba", "4e", 0, 0, 0.3349], ["Cu", "4e", 0, 0, 0.2074], ["Cu", "8g", 0, 0.5, 0.0843], ["Sb", "4d", 0, 0.5, 0.25], ["Sb", "4e", 0, 0, 0.1259], ["Sb", "4e", 0, 0, 0.4549]], "relaxed_in": "r²SCAN", "starting_structure": "a calculated one from the Materials Cloud three-dimensional crystals database, as copied in the data set Massive Atomic Diversity", "slab": {"atoms": 60, "thickness_A": 11.3, "surface_cell": {"a": 6.6, "b": 19.1, "gamma": 90.0}}}, "ground_state": {"method": "r²SCAN", "program": "dft", "energy_above_hull_meV_per_atom": 9, "magnetic_order": "none"}, "notes_on_the_results": {"notes": ["The remaining notes are on the crystal's structure and ground state.", "The crystal lies 9 meV per atom above another structure of this formula, one built by analogy with a form of BaNi₂As₂, in space group C2/m.", "Another structure of this formula, one from the Materials Project in space group P4/nmm, lies 6 meV per atom below the crystal."]}, "run_times": {"this_property": ["The learned potential PET-OMat, first guess at the structure, which DFT may not use (15 atoms): 11 s on 4 vCPUs (Intel Xeon).", "The learned potential PET-OMat, screening and relaxations of candidate slabs, 3 runs (at most 112 atoms): from 84 s (1 face) to 4.6 min (13 faces) on 16 vCPUs, summing to 7.6 min.", "r²SCAN relaxation in a fixed cell, 4 runs (cell with vacuum): from 87 s (30 atoms, 36 k-points, 5 steps) to 12 min (90 atoms, 12 k-points, 8 steps) on 16 vCPUs (Intel Xeon), summing to 20 min.", "r²SCAN single point, 8 runs: from 64 s (30 atoms, 81 k-points, cell with vacuum) to 6.2 min (90 atoms, 24 k-points, cell with vacuum) on 16 vCPUs (Intel Xeon), summing to 26 min.", "Together these used 14 vCPU-hours.", "These runs were for 4 cuts of its faces together."]}}